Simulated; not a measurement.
{"formula": "Tl3PmY2S6", "space_group": "C2/m", "property": "refractive index and optical absorption", "method": {"name": "r²SCAN+rVV10 by independent particles, moved to HSE06's gap, without excitons, local fields, phonons or spin–orbit coupling", "program": "our DFT code", "known_error": "We have no test with 4f electrons held in the core, and in our tests on 54 other crystals with direct gaps over 1.2 eV, it missed the refractive index measured below the gap by 3% on average."}, "notes": ["If p, d or f levels of Tl form a band edge, spin–orbit coupling mixes them, which can brighten a weak or forbidden transition, though not one that parity forbids, and can shrink the spread between polarisations. The 4f electrons of Pm are held in the core, so every transition from or to them is missing, and the real crystal can absorb light below these onsets.", "The onsets share the error of HSE06's gap. In our tests on six semiconductors with 4f electrons in the core, HSE06's gap was narrower than the measured one, mostly an edge of absorption, by 0.35 eV on average and by up to 0.6.", "Coordinates of k are in the reciprocal axes of the conventional cell.", "The remaining notes are on the crystal's structure and ground state.", "Pm is calculated as trivalent, with its 4f electrons held in the core, so their moment and levels are left out. Its PAW file is pslibrary's, regenerated with an added f projector that was set by agreement with VASP.", "The gap in r²SCAN+rVV10 is typically 20 to 30% too narrow, by our tests.", "With spin–orbit coupling a gap in r²SCAN+rVV10 is usually too narrow, so it needn't be nearer the real one than the gap without.", "The ground state's values with spin–orbit coupling are our DFT code's without it, plus the changes that VASP finds in r²SCAN, since our DFT code can't add it with our PAW files that hold 4f electrons in the core."], "caution": "Some of these results are doubtful; see the notes after them.", "structure": {"cell": {"a": 6.988, "b": 12.102, "c": 7.804, "beta": 107.36}, "sites": [["Tl", "2a", 0, 0, 0], ["Tl", "4g", 0, 0.3347, 0], ["Pm", "2d", 0, 0.5, 0.5], ["Y", "4h", 0, 0.1668, 0.5], ["S", "4i", 0.2265, 0, 0.7008], ["S", "8j", 0.2378, 0.3297, 0.7027]], "relaxed_in": "r²SCAN+rVV10", "starting_structure": "a calculated one from the Alexandria database"}, "values": {"refractive_index_at_long_wavelengths": 2.58, "electronic_permittivity": 6.65, "refractive_index_at_589_nm": 2.76, "refractive_index_at_589_nm_by_polarisation": {"along a": 2.73, "along b": 2.73, "perpendicular to the ab plane": 2.82}, "birefringence_at_long_wavelengths": 0.07, "birefringence_at_589_nm": 0.09, "abbe_number": null, "onset_of_direct_absorption_at_1_per_μm_eV": 3.14, "onset_above_band_gap_eV": 0.97, "onset_of_direct_absorption_at_10_per_μm_eV": 3.69, "direct_absorption_at_589_nm_per_μm": 0, "efficiency_of_an_ideal_solar_cell_0.5_μm_thick_by_direct_absorption_percent": 2.1}, "ground_state": {"method": "r²SCAN+rVV10", "program": "our DFT code", "energy_above_hull_meV_per_atom": 2, "magnetic_order_without_4f_moments": "none"}, "notes_on_the_results": {"notes": ["Every transition is moved up by 0.39 eV, which makes the least direct gap 2.59 eV, as in HSE06. The band gap in HSE06 is 2.18 eV, and without phonons nothing is absorbed between the two.", "The transition across r²SCAN+rVV10's least direct gap, at the zone-boundary point k = (0, 0, 0.5), is weak: its Kane energy 2|p|²/m is 0.02 eV, as a mean over polarisations. The first transition at that point whose mean Kane energy is 1 eV or more lies 1.59 eV higher.", "Direct absorption that is under 1 per μm, but can still matter in a thick piece, begins at the least direct gap of 2.59 eV.", "Some polarisation reaches 1 per μm at 3.12 eV, and at 3.23 eV all of them do, a spread of 0.11 eV. The first polarisation lies nearly perpendicular to the ab plane and the last along a, 85° apart.", "Up to 10 eV, the mean ε₂, smoothed by 0.1 eV, has peaks of 14 at 4.5 eV and 3.5 at 8.0 eV.", "The mean index rises by 0.1575 from 656 to 486 nm, for an Abbe number of 11.2, which doesn't count, since the crystal absorbs at or near those wavelengths.", "Sunlight (AM1.5G) offers 11.0 mA/cm² above the band gap of 2.18 eV, of which a film 500 nm thick on a mirror, with no reflection at its front, absorbs 1.3 by direct transitions. With only the radiative loss of a perfect absorber with that gap, a film's efficiency would be 2.1%. With so indirect a gap a real film also absorbs with a phonon's help, as silicon does, and could be far more efficient.", "Spin–orbit coupling, which is left out, narrows the least direct gap by an estimated 0.18 eV, and may move the onsets by as much.", "The remaining notes are on the crystal's structure and ground state.", "The ground state's band edges weren't searched for again with spin–orbit coupling, so its gap with that may be too wide."]}, "run_times": {"this_property": ["Our DFT code, HSE06 single point with band energies (12 atoms, 30 k-points, bands at 5 k-points): 3.7 min on 16 vCPUs (Intel Xeon).", "Our DFT code, r²SCAN+rVV10 single point with independent-particle optics (12 atoms, 63 k-points, 126 bands, k·p interpolation between the k-points): 2.6 min on 4 vCPUs (Intel Xeon).", "Our DFT code, r²SCAN+rVV10 single point with independent-particle optics (12 atoms, 63 k-points, 1 k-point for the optics, 37 empty bands): 46 s on 4 vCPUs (Intel Xeon).", "Together these used 73 vCPU-minutes."]}}